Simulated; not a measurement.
{"formula": "Cd3SnBr8", "space_group": "R-3m", "property": "band gap", "method": {"name": "HSE06, without phonons or spin–orbit coupling, but for the values that name the coupling", "program": "dft", "known_error": "In our tests on 31 oxides and halides of Zn, Cd, Ga, In, Ge, Sn or Sb, HSE06's gap was nearly always narrower than the measured one, by 0.55 eV on average."}, "notes": ["HSE06's band edges were sought on its k-mesh, at points where the ground state's bands lie at or near their edges, and where its own levels pointed to a narrower gap. So a place that symmetry doesn't fix is usually taken from those bands, and is only rough.", "The change that spin–orbit coupling makes to the gap is from HSE06 made self-consistent with it.", "Coordinates of k are in the reciprocal axes of the conventional cell."], "values": {"band_gap_eV": 2.67, "gap_type": "indirect", "valence_top_at": "near k = (0.2, 0.4, 1)", "conduction_bottom_at": "Γ", "least_direct_gap_eV": 3.77, "least_direct_gap_at": "near k = (0, 0.13, 0.1)", "band_gap_with_spin_orbit_eV": 2.65, "least_direct_gap_with_spin_orbit_eV": 3.72}, "structure": {"cell": {"a": 8.138, "c": 18.921}, "sites": [["Cd", "9d", 0.5, 0, 0.5], ["Sn", "3b", 0, 0, 0.5], ["Br", "6c", 0, 0, 0.2486], ["Br", "18h", 0.1572, 0.8428, 0.0822]], "relaxed_in": "r²SCAN+rVV10", "starting_structure": "a calculated one from the Alexandria database"}, "ground_state": {"method": "r²SCAN+rVV10", "program": "dft", "energy_above_hull_meV_per_atom": 26, "band_gap_eV": 2.12, "band_gap_with_spin_orbit_eV": 2.11, "magnetic_order": "none"}, "notes_on_the_results": {"notes": ["The remaining notes are on the crystal's structure and ground state.", "The crystal's relaxation began in space group C2/m with 12 atoms in the primitive cell, and ended within 0.03 Å of the higher symmetry of space group R-3m."]}, "run_times": {"this_property": ["HSE06 single point with band energies, 2 runs (12 atoms): 18 s (16 k-points, bands at 2 k-points) and 34 s (3×3×3 k-mesh, bands at 5 k-points) on 16 vCPUs.", "HSE06+SOC single point with band energies (12 atoms, 16 k-points, bands at 2 k-points): 1.9 min on 32 vCPUs (AMD EPYC).", "Together these used 76 vCPU-minutes."]}}